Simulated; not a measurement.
{"formula": "BaTiO3", "space_group": "Pm-3m", "property": "refractive index and optical absorption", "method": {"name": "r²SCAN by independent particles, moved to HSE06's gap, without excitons, local fields, phonons or spin–orbit coupling", "program": "dft", "known_error": "In our tests on 54 crystals with direct gaps over 1.2 eV, it missed the refractive index measured below the gap by 3% on average, while Abbe numbers were about a quarter too high, and absorption near the edge was often only half the measured."}, "notes": ["The onsets share the error of HSE06's gap. In our tests on 25 oxides of early transition metals to which it gave 2 to 4 eV, HSE06 missed the measured gap, mostly an edge of absorption, by 0.4 eV on average, and was usually too wide.", "The remaining notes are on the crystal's structure and ground state.", "A measured crystal that otherwise matches it is reported with a distortion to a lower symmetry, which the calculated one lacks.", "The crystal lies 9 meV per atom above another structure of this formula, a measured one (COD 9016624) in space group R3m.", "A real form can lie above another if it is made at high pressure or temperature. DFT can also misrank two forms, as r²SCAN puts rutile above anatase, and hcp Co above bcc.", "The gap in r²SCAN is typically 20 to 30% too narrow, by our tests."], "values": {"refractive_index_at_long_wavelengths": 2.31, "electronic_permittivity": 5.33, "refractive_index_at_589_nm": 2.42, "abbe_number": 15, "onset_of_direct_absorption_at_1_per_μm_eV": 3.31, "onset_above_band_gap_eV": 0.09, "onset_of_direct_absorption_at_10_per_μm_eV": 3.77, "direct_absorption_at_589_nm_per_μm": 0, "efficiency_of_an_ideal_solar_cell_0.5_μm_thick_by_direct_absorption_percent": 2.1}, "measured": ["Measured on BaTiO3 (P4mm): electronic permittivity 5.4.", "Measured on BaTiO3 (tetragonal perovskite, P4mm): electronic permittivity 5.3 (single crystal, ellipsometry).", "Measured on BaTiO3 (P4mm): electronic permittivity 5.76 (square of refractive index).", "Measured: refractive index 2.4 (cubic perovskite, single crystal).", "Measured: refractive index 2.42 (cubic, paraelectric phase at the Curie point).", "Measured: refractive index 2.42 (cubic, mean index)."], "structure": {"cell": {"a": 3.994}, "sites": [["Ba", "1a", 0, 0, 0], ["Ti", "1b", 0.5, 0.5, 0.5], ["O", "3c", 0, 0.5, 0.5]], "relaxed_in": "r²SCAN", "starting_structure": "a guess, made by putting other elements into a known structure and scaling its cell"}, "ground_state": {"method": "r²SCAN", "program": "dft", "energy_above_hull_meV_per_atom": 9, "magnetic_order": "none"}, "notes_on_the_results": {"notes": ["Every transition is moved up by 1.02 eV, which makes the least direct gap 3.30 eV, as in HSE06. The band gap in HSE06 is 3.22 eV, and without phonons nothing is absorbed between the two.", "The transition across r²SCAN's least direct gap, at Γ, is weak: its Kane energy 2|p|²/m is 0.79 eV, as a mean over polarisations. Several states lie at each end, and the Kane energy is summed over those at one end. The first transition at that point whose mean Kane energy is 1 eV or more lies 1.04 eV higher.", "Up to 10 eV, the mean ε₂, smoothed by 0.1 eV, has peaks of 9.1 at 5.6 eV and 4.0 at 8.7 eV.", "The remaining notes are on the crystal's structure and ground state.", "The crystal's relaxation began in space group I4/mcm with 10 atoms in the primitive cell, and ended within 0.03 Å of the higher symmetry of space group Pm-3m."]}, "run_times": {"this_property": ["HSE06 single point (5 atoms, 128 k-points): 6 s on 16 vCPUs (AMD EPYC).", "r²SCAN single point with independent-particle optics (5 atoms, 256 k-points, 45 bands, k·p interpolation between the k-points): 16 s on 4 vCPUs (AMD EPYC).", "r²SCAN single point with independent-particle optics (5 atoms, 256 k-points, 1 k-point for the optics, 18 empty bands): 4 s on 4 vCPUs (AMD EPYC).", "Together these used 2.9 vCPU-minutes."]}}